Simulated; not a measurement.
{"fragment": "NH2", "formula": "H2N", "covered_by": "PhMe*, 2 in the cell, or 1.1 a nm²", "abbreviations": {"PhMe": "toluene, C7H8"}, "face": "Mo(110)", "about": "Part of a network of reactions for the thermal atomic layer deposition of Mo on itself. The slab was cut from the crystal at rev-vdW-DF2's lattice (a = 3.149 Å), and is 6.7 Å thick, with its lowest 50% of atoms held. In rev-vdW-DF2's tests of this slab with Cl, CO and an adatom, a finer k-mesh than the energies' moved an energy of adsorption by up to 0.03 eV (1.5%), a wider cell (where the site was the same) by 0.02 eV (0.8%), and more held layers by 0.02 eV (0.9%), where the percentages are of those energies' mean size. ", "method": "Plane-wave PAW DFT in our DFT code. rev-vdW-DF2 made the structures and vibrations, from starts that learned potentials proposed, and r²SCAN+rVV10, optB88-vdW and RPBE are single points on those structures. optB88-vdW is close kin to rev-vdW-DF2, so their agreement shows little. RPBE has no dispersion, so it binds large fragments too weakly, to the slab and to each other. A star marks what is adsorbed. Energies are electronic, with no zero-point energy unless they say so. PET-MAD ran with D3 dispersion. The slab is Mo100, with its lowest 50 atoms held, in a cell of 1.75 nm² by 25 Å, with a dipole correction. Its k-mesh is 2×2 shifted for structures and 3×3 for energies, which are extrapolated from a Gaussian smearing of 0.2 eV. Each energy had a search for lower electronic states. rev-vdW-DF2's also tested for a magnet, and the other methods have spin only where it found one. In a bond or a structure the slab's atoms are marked (s) and the layer's (l), and z is from the slab's highest atom under the layer alone. Atoms count as bonded within 1.22 times the sum of their covalent radii plus 0.1 Å, and hollows of different stacking aren't told apart. Wavenumbers are with the slab held still, so by the reduced mass the stretch of a bond to one of its atoms is too low, by up to about half where that atom is much the lighter. The layer is held still too, so the stretch of a heavy atom's bond to one of its light atoms can be several times too low. The layer's copies are spectators, and whatever the equation names is added to them. Every structure has that same count, which stay whole on the slab but are arranged anew, and its energy is taken against the layer alone, as its own search arranged it, which needn't be the lowest way. What is added can squeeze the spectators into the rest of a small cell, which can cost more than on a wide face at this coverage. Only a metal atom that is added, bare or in a complex, may bond to spectators, and not if one of its ligands is their like. Any other bond to one counts as another species, and so as another step. Whether such a layer would form, or last at a process's temperature, isn't tested here.", "the_layer_alone_in_rev-vdW-DF2": {"copies_by_their_bonds": {"C to 1 Mo (×3); C to 2 Mo (×2); C to 3 Mo": 2}}, "known_errors": ["Against 9 binding energies of H, O and small molecules on Ru, Rh and Ir, derived from measurements, the mean absolute error was 0.33 eV (29% of the mean size) in rev-vdW-DF2, 0.49 (43%) in r²SCAN+rVV10, 0.33 (29%) in optB88-vdW and 0.29 (25%) in RPBE. In rev-vdW-DF2, all of them were too strong. RPBE's error is mostly that of NH₃ and two alkanes, which it binds too weakly or not at all. In rev-vdW-DF2, 7 differences between them of over 0.2 eV (0.61 on average) were 25% off, and 100% had the right sign. So rev-vdW-DF2 missed our pass mark (0.2 eV and 25%, with differences under 50% off and 85% right in sign). Trends between faces are barely tested. No measured case had a halogen, a precursor or a large ligand, or was on Mo or a compound.", "That check is of clean faces. Among spectators only two values were checked, water's binding among O on Ru and CO's barrier to burning among O on Rh (with 0.44 of a layer, against the measured 0.5), and the mean absolute error was 0.18 eV (20% of the mean size) in rev-vdW-DF2, 0.33 (37%) in r²SCAN+rVV10, 0.18 (21%) in optB88-vdW and 0.27 (30%) in RPBE. These are too few for a pass.", "A lower arrangement may exist. A fragment that is no step's reactant has seldom had such a start.", "Of 161 random states and tops on covered faces, a search twice as long from another seed found one lower by over 0.1 eV for 29 (18%), by 1.12 eV at most, and only a higher one for 25. It found one for 1 of the 2 that had none.", "In 14 random cases with no spin in the narrower cells, VASP's r²SCAN+rVV10 gave the saddles' heights over their two ends within 0.008 eV of this program's on average (1.0% of their mean size), and 0.04 eV at worst."], "search": "The learned potential PET-MAD relaxed 69 starts, and then 32 changes to the lowest. Some were set aside, as a spectator broke up (4 starts); it bonded to a spectator (2 starts). Another learned potential relaxed the lowest again. DFT relaxed 4 of the proposed structures.", "reaction": "NH3(g) → NH2* + 0.5 H2(g)", "its_energy_eV": {"covered": {"rev-vdW-DF2": -1.16, "r²SCAN+rVV10": -1.21, "optB88-vdW": -1.19, "RPBE": -0.66, "range": "0.55 eV, 52% of their mean size (0.05 eV without RPBE)", "signs": "agree"}, "clean": {"rev-vdW-DF2": -1.24, "r²SCAN+rVV10": -1.3, "optB88-vdW": -1.27, "RPBE": -0.73}}, "rise_from_the_clean_face_eV": {"rev-vdW-DF2": 0.08, "r²SCAN+rVV10": 0.09, "optB88-vdW": 0.07, "RPBE": 0.08, "range": "0.02 eV, of values near zero (0.02 eV without RPBE)", "signs": "agree"}, "in_rev-vdW-DF2": {"bonded": "N to 2 Mo", "bonded_on_the_clean_face": "N to 2 Mo", "bonds_to_the_slab_Å": {"N1–Mo(s)": [2.17, 2.18]}, "own_bonds_Å": {"N1–H2": 1.02, "N1–H3": 1.02}, "bader_charge_e": -0.53, "bader_charges_e": {"N1": -1.21, "H2": 0.34, "H3": 0.34}, "work_function_eV": {"the_layer_alone": 3.99, "with_it": 3.81}, "wavenumbers_cm-1": "150 293 467 605 635 673 1486 3314 3397", "to_the_nearest_spectators_Å": ["H3–H(l) 3.16", "H2–H(l) 3.20"], "structure_Å": "N1 0.00 0.00 1.66; H2 0.04 -0.83 2.26; H3 -0.04 0.83 2.26; Mo(s) -1.36 0.06 -0.04; Mo(s) 1.35 -0.02 -0.04; H(l) -2.50 2.81 2.10; H(l) 2.91 -2.19 2.65"}, "notes": ["Some of the clean face's values are from a cell of another width."], "run_times": ["a search for a fragment's layers with the learned potential PET-MAD (175 atoms): 1,630 s on 16 vCPUs (AMD EPYC).", "anneals by molecular dynamics, and relaxations with a learned potential, and not DFT (130 atoms): 56 s on one shared H100.", "relaxations with a learned potential, and not DFT, 2 runs (130 to 133 atoms): 2 s each on one shared H100.", "rev-vdW-DF2 relaxation of a slab in our DFT code, 8 runs (130 to 133 atoms): 264 to 447 s each on 16 vCPUs (AMD EPYC, Intel Xeon).", "rev-vdW-DF2 single point on a slab in our DFT code, with a search for lower electronic states, 3 runs (130 to 133 atoms): 67 to 949 s each on 16 vCPUs (AMD EPYC, Intel Xeon).", "a search for a fragment's poses with the learned potential PET-MAD (103 atoms): 84 s on 16 vCPUs (AMD EPYC).", "a search for a fragment's poses among spectators with the learned potential PET-MAD (133 atoms): 324 s on 16 vCPUs (AMD EPYC).", "r²SCAN+rVV10 single point on a slab in our DFT code, with a search for lower electronic states, 2 runs (130 to 133 atoms): 367 to 373 s each on 16 vCPUs (AMD EPYC, Intel Xeon).", "optB88-vdW single point on a slab in our DFT code, with a search for lower electronic states, 2 runs (130 to 133 atoms): 108 to 131 s each on 16 vCPUs (AMD EPYC).", "RPBE single point on a slab in our DFT code, with a search for lower electronic states, 2 runs (130 to 133 atoms): 88 to 120 s each on 16 vCPUs (AMD EPYC, Intel Xeon).", "rev-vdW-DF2 force constants of an adsorbate by finite differences in our DFT code (133 atoms): 823 s on 16 vCPUs (Intel Xeon)."]}